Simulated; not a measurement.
{"formula": "C16H14ClNO3S", "space_group": "P1", "property": "band gap under pressure", "method": {"name": "r²SCAN+rVV10, from cells of slightly less and more volume with the shape and atoms relaxed, at 0 K", "program": "dft", "known_error": "In our tests of r²SCAN on nine mostly stiff crystals without moments, the gap's dE/d ln V was on average 1.0 eV from the measured one and its dE/dP 7 meV per GPa, though a soft crystal's error per GPa can be many times that."}, "notes": ["Its molecules, chains or layers are only weakly bound to one another, so the modulus, and any slope per GPa, is rough.", "The remaining notes are on the crystal's structure and ground state.", "In a crystal of molecules, the gap in r²SCAN+rVV10 was typically 35 to 45% narrower than by G₀W₀ in our tests."], "structure": {"cell": {"a": 3.968, "b": 7.446, "c": 12.333, "alpha": 97.1, "beta": 92.77, "gamma": 99.51}, "sites": [["C", "1a", 0, 0, 0], ["C", "1a", 0.0004, 0.2861, 0.3963], ["C", "1a", 0.2026, 0.1301, 0.5183], ["C", "1a", 0.1903, 0.2931, 0.5891], ["C", "1a", 0.3136, 0.9825, 0.5606], ["C", "1a", 0.2925, 0.3115, 0.6997], ["C", "1a", 0.4068, 1.0029, 0.6715], ["C", "1a", 0.4012, 0.1646, 0.7417], ["C", "1a", 0.4786, 0.8108, 0.2659], ["C", "1a", 0.6651, 0.5428, 0.1838], ["C", "1a", 0.7179, 0.4328, 0.0876], ["C", "1a", 0.7465, 0.4921, 0.2855], ["C", "1a", 0.844, 0.2688, 0.0943], ["C", "1a", 0.9147, 0.5357, 0.9255], ["C", "1a", 0.8838, 0.3322, 0.2912], ["C", "1a", 0.9272, 0.2186, 0.1958], ["H", "1a", 0.0161, 0.9454, 0.9149], ["H", "1a", 0.0284, 0.4163, 0.8978], ["H", "1a", 0.0339, 0.096, 0.2027], ["H", "1a", 0.1097, 0.6392, 0.9737], ["H", "1a", 0.2542, 0.0235, 0.0429], ["H", "1a", 0.3234, 0.856, 0.5081], ["H", "1a", 0.2865, 0.4377, 0.7528], ["H", "1a", 0.2914, 0.7353, 0.3134], ["H", "1a", 0.3749, 0.9245, 0.238], ["H", "1a", 0.4827, 0.1753, 0.8277], ["H", "1a", 0.7161, 0.8659, 0.3163], ["H", "1a", 0.7041, 0.5764, 0.3599], ["H", "1a", 0.8114, 0.5913, 0.8559], ["H", "1a", 0.8232, 0.9032, 0.0393], ["O", "1a", 0.5382, 0.6967, 0.1695], ["O", "1a", 0.6309, 0.4847, 0.9896], ["O", "1a", 0.8765, 0.1688, 0.997], ["N", "1a", 0.0979, 0.1314, 0.4109], ["S", "1a", 0.0385, 0.4485, 0.5149], ["Cl", "1a", 0.5342, 0.8179, 0.7264]], "relaxed_in": "r²SCAN+rVV10", "starting_structure": "a measured one from the Crystallography Open Database"}, "values": {"gap_slope_with_pressure_meV_per_GPa": -118, "gap_slope_with_log_volume_eV": 1.41, "least_direct_gap_slope_with_log_volume_eV": 1.05, "hydrostatic_bulk_modulus_GPa": 12.0}, "ground_state": {"method": "r²SCAN+rVV10", "program": "dft", "energy_above_hull_meV_per_atom": 275, "band_gap_eV": 2.6, "magnetic_order": "none"}, "notes_on_the_results": {"notes": ["With 2% less and more volume (steps of 0.02 in ln V), and the shape and atoms relaxed, the pressure changes by +0.26 and −0.22 GPa, which is a bulk modulus of 12.0 GPa. Each 1% of volume changes a by 0.51%, b by 0.24% and c by 0.25%, and the angles too.", "The r²SCAN+rVV10 gap changes by −29 meV when squeezed and by +27 meV when stretched, so dE/d ln V is 1.41 eV and dE/dP is −117.5 meV per GPa.", "The least direct gap changes by −22 meV when squeezed and by +20 meV when stretched, so its dE/d ln V is 1.05 eV and its dE/dP is −87.5 meV per GPa.", "The remaining notes are on the crystal's structure and ground state.", "Its volume ends 7% smaller than in the measured structure from which it began. The calculation leaves out thermal and zero-point expansion."]}, "run_times": {"this_property": ["r²SCAN+rVV10 relaxation in a fixed cell, 11 runs (36 atoms, 112 k-points): from 26 s (1 step) to 2.9 min (10 steps) on 16 vCPUs, summing to 18 min.", "r²SCAN+rVV10 single point with band energies, 3 runs (36 atoms, 30 k-points): from 19 s (bands at 43 k-points) to 21 s (bands at 45 k-points) on 16 vCPUs (Intel Xeon), summing to 61 s.", "Together these used 5.1 vCPU-hours."]}}